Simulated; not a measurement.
{"material": "amorphous SiO₂/largely crystalline HfO₂ with an oxide layer of 75% La and 25% B", "family": "dipole layers between amorphous silica and largely crystalline hafnia", "design": {"dopant": "B", "codopant": "La", "share": 75}, "added_cations_1e14_per_cm2": {"B": 1.81, "La": 5.44}, "method": "Learned potentials made this structure. NEP89 quenched the two films, and PET-MAD relaxed them, and then, with every mass set to 25 u, melted the middle of the stack at 5000 K, held it at 3200 K for 4.5 ps, cooled it to 1400 K in 9 ps and then to 100 K, and relaxed it. r²SCAN at 500 eV (PAW, Γ point, dipole correction) then relaxed it for up to 12 steps, towards 0.12 eV/Å. Atoms tagged 0 stayed where the potentials put them, and those tagged 2 moved as one body. The undoped stacks' and crystalline oxides' values were calculated beforehand in the DFT code, with the same PAW files. A threshold shift is the vacuum step of a blank, which is the same stack with a layer of HfO₂, less this stack's.", "check_against_measurements": "This method missed its check: for six elements, differences between mean shifts were 0.32 V off, where 0.25 was allowed and predicting no change gives 0.44. That supports a large change's direction, and not its size. The other quantities are unchecked.", "limits": "There is no silicon channel, gate metal or fixed charge, and the layer was put at the interface by hand. The potentials have no explicit long-range electrostatics. PET-MAD's energies favour large dipoles more than r²SCAN's do, so it probably exaggerates differences between layers. The slab's free faces can set its gap. The melt's height is fixed by an assumed volume for each oxide, which the added thickness mostly repeats.", "note": "This is one small glass. Its step scatters from glass to glass by 0.6 to 1.2 V, depending on the layer, so only the mean of many is a prediction. A state's shares are as the DFT code divides it among the atoms, and another division would give other shares.", "zero_of_the_shifts": "The blank only adds HfO₂ to HfO₂, which should shift nothing, yet its vacuum step lies 0.26 ± 0.05 V from that of the stack with no layer, for an unknown cause. So the zero of these shifts is unsure by about that much, and those from the blank were mostly more negative than the measured ones.", "threshold_shift_of_all_cells_V": {"mean": -0.609, "standard_error": 0.068, "cells": 127, "mean_from_the_stack_with_no_layer": -0.345}, "r2SCAN": {"vacuum_step_hafnia_less_silica_eV": -0.579, "slab_gap_eV": 4.224, "highest_filled_state_shares": {"O": 0.94, "Si": 0.0, "Hf": 0.05, "La": 0.01, "B": 0.0}, "lowest_empty_state_shares": {"O": 0.42, "Si": 0.04, "Hf": 0.09, "La": 0.44, "B": 0.0}, "threshold_shift_V": -1.098, "largest_force_left_eV_per_angstrom": 0.102, "dopants": {"B": {"effective_coordination_number": 2.98, "oxygen_bond_angstrom": 1.379, "share_of_its_oxygens_on_Si": 0.4, "share_of_its_oxygens_on_Hf": 0.2}, "La": {"effective_coordination_number": 5.04, "oxygen_bond_angstrom": 2.411, "share_of_its_oxygens_on_Si": 0.35, "share_of_its_oxygens_on_Hf": 0.61}}, "Si_O_Si_bridges": 44, "oxygens_on_one_Si": 8, "O_O_bonds": 0}, "structure_from_the_learned_potentials": {"cell_angstrom": [10.5, 10.5, 29.0], "elements": "O O O O Si O O Si Si Si O O Si O O O O Si Si O O O O O Si Si O Si O O O O O Si Si Si O Si Si Si Si O O O O O O Si O O O O O O O O O O Si Si Si O O Si O O Si O O O Si O O O Hf O O Hf O O O Hf O O Hf O Hf Hf O O O O Hf Hf Hf O O O Hf Hf O O O O O O O Hf Hf Hf Hf O O Hf Hf O O O O Hf O O Hf Hf O Hf O Hf O O O Hf O O O O O O Hf O O O O O O La O O B La O B O La La O O O O O O La La O", "tags": "01001011111001110110111010011010100000000111001001101010000100000110111021211212122221222112111221122222221111111222111112112112121212122222121111111111111111111111", "positions_angstrom": [[6.782, 2.084, 7.311], [9.271, 8.421, 10.48], [2.41, 1.189, 8.108], [6.141, 0.869, 5.071], [2.254, 7.224, 12.198], [6.708, 7.78, 6.34], [5.539, 7.252, 11.932], [10.223, 1.982, 10.822], [0.002, 4.754, 9.571], [4.666, 7.526, 10.505], [2.702, 8.062, 13.488], [4.824, 8.987, 5.192], [7.979, 6.825, 6.758], [3.591, 0.569, 10.508], [4.766, 6.288, 9.475], [0.612, 7.326, 12.131], [10.348, 5.186, 7.993], [2.288, 0.534, 9.588], [8.684, 7.152, 9.638], [9.706, 1.882, 7.714], [1.224, 1.402, 10.494], [6.728, 5.072, 12.624], [2.814, 5.638, 12.293], [5.014, 4.557, 7.508], [5.09, 10.425, 10.652], [10.426, 5.354, 6.378], [1.465, 5.712, 5.926], [9.626, 1.931, 14.01], [2.0, 9.472, 9.208], [2.702, 5.34, 8.204], [1.401, 4.652, 10.39], [10.083, 3.88, 5.821], [9.977, 2.183, 12.413], [9.359, 0.531, 8.548], [7.016, 2.098, 5.698], [4.957, 0.007, 5.799], [5.346, 5.989, 5.25], [6.513, 0.741, 8.168], [1.21, 9.049, 7.832], [5.143, 7.518, 5.859], [9.977, 2.309, 6.167], [7.287, 6.606, 10.26], [9.85, 3.344, 10.015], [8.529, 0.631, 14.07], [9.336, 6.486, 5.882], [7.905, 10.429, 8.187], [5.181, 8.94, 9.926], [2.366, 6.455, 7.077], [0.948, 1.643, 5.832], [5.31, 10.275, 12.231], [6.025, 0.906, 9.715], [7.331, 5.355, 6.947], [8.947, 0.435, 17.009], [8.602, 1.874, 5.358], [3.864, 3.991, 10.135], [1.222, 7.476, 7.622], [6.362, 3.542, 5.298], [3.753, 7.246, 6.722], [2.174, 0.802, 6.512], [7.033, 6.427, 11.872], [5.979, 4.816, 6.228], [10.334, 9.829, 8.107], [5.356, 10.391, 7.397], [4.13, 4.898, 8.824], [1.809, 9.721, 6.484], [3.102, 7.738, 10.921], [2.694, 4.279, 11.291], [3.577, 0.885, 5.692], [9.286, 0.863, 10.13], [2.864, 3.124, 12.369], [9.643, 8.047, 12.025], [8.545, 7.534, 8.077], [7.655, 5.588, 22.102], [9.205, 3.983, 18.937], [2.403, 6.707, 22.399], [0.832, 9.992, 18.594], [1.862, 4.979, 16.82], [9.405, 1.456, 22.4], [9.322, 1.657, 20.263], [7.653, 8.114, 21.91], [7.436, 6.353, 18.119], [4.153, 4.124, 23.499], [4.145, 2.867, 21.916], [5.904, 8.08, 23.862], [2.403, 1.459, 22.4], [4.492, 6.589, 14.965], [5.905, 6.706, 22.394], [4.153, 9.373, 23.497], [2.406, 5.273, 23.929], [0.896, 7.166, 18.097], [8.605, 8.888, 14.918], [0.65, 8.114, 21.913], [7.671, 7.56, 19.763], [0.539, 2.749, 19.712], [4.34, 2.614, 19.746], [5.907, 5.272, 23.922], [0.652, 2.865, 21.918], [3.564, 8.947, 15.899], [4.151, 10.489, 16.999], [5.904, 1.456, 22.399], [9.404, 2.829, 23.87], [2.401, 8.081, 23.868], [5.904, 0.02, 23.925], [2.405, 0.022, 23.926], [4.153, 0.342, 22.107], [7.653, 2.864, 21.915], [5.837, 6.716, 20.279], [5.656, 5.353, 18.109], [0.41, 8.329, 19.609], [2.265, 5.781, 18.696], [0.427, 0.385, 16.886], [6.392, 4.383, 16.514], [3.727, 9.683, 18.757], [0.653, 9.369, 23.497], [7.654, 9.369, 23.496], [9.404, 0.019, 23.927], [2.427, 0.956, 16.312], [0.834, 2.362, 17.732], [0.469, 1.428, 14.746], [7.722, 2.978, 19.796], [8.916, 9.055, 19.11], [7.654, 0.339, 22.108], [2.685, 3.036, 16.956], [4.375, 8.175, 19.757], [9.403, 8.078, 23.865], [7.563, 10.493, 18.485], [1.31, 4.523, 19.77], [7.655, 4.122, 23.495], [5.96, 1.542, 20.296], [9.403, 5.272, 23.924], [3.429, 3.231, 15.157], [0.654, 4.121, 23.502], [2.431, 1.929, 20.197], [5.903, 2.832, 23.867], [4.279, 1.916, 17.833], [0.654, 0.338, 22.107], [0.656, 5.586, 22.108], [2.402, 2.831, 23.872], [9.406, 6.705, 22.395], [4.145, 8.116, 21.913], [9.501, 6.893, 20.309], [4.153, 5.59, 22.107], [5.99, 4.071, 19.605], [4.143, 6.79, 18.207], [2.419, 7.27, 20.218], [5.041, 8.784, 14.096], [6.244, 10.259, 17.025], [9.69, 9.442, 12.871], [8.945, 9.817, 13.962], [2.832, 1.368, 13.878], [3.723, 4.212, 18.465], [9.712, 8.235, 15.527], [6.321, 9.097, 19.47], [6.899, 1.771, 15.834], [4.86, 4.787, 14.003], [0.315, 9.04, 15.804], [9.754, 6.901, 15.72], [8.333, 7.201, 12.563], [7.324, 1.996, 18.142], [8.822, 3.048, 14.873], [9.687, 5.994, 10.171], [8.951, 4.97, 16.815], [2.095, 7.265, 15.733], [4.874, 0.685, 14.976]]}, "structure_after_r2SCAN": {"cell_angstrom": [10.5, 10.5, 29.0], "elements": "O O O O Si O O Si Si Si O O Si O O O O Si Si O O O O O Si Si O Si O O O O O Si Si Si O Si Si Si Si O O O O O O Si O O O O O O O O O O Si Si Si O O Si O O Si O O O Si O O O Hf O O Hf O O O Hf O O Hf O Hf Hf O O O O Hf Hf Hf O O O Hf Hf O O O O O O O Hf Hf Hf Hf O O Hf Hf O O O O Hf O O Hf Hf O Hf O Hf O O O Hf O O O O O O Hf O O O O O O La O O B La O B O La La O O O O O O La La O", "tags": "01001011111001110110111010011010100000000111001001101010000100000110111021211212122221222112111221122222221111111222111112112112121212122222121111111111111111111111", "positions_angstrom": [[6.782, 2.084, 7.311], [9.393, 8.449, 10.412], [2.41, 1.189, 8.108], [6.141, 0.869, 5.071], [2.354, 7.259, 12.108], [6.708, 7.78, 6.34], [5.614, 7.188, 11.854], [10.24, 1.997, 10.784], [0.009, 4.744, 9.566], [4.742, 7.5, 10.435], [2.9, 8.152, 13.312], [4.824, 8.987, 5.192], [7.979, 6.825, 6.758], [3.592, 0.548, 10.485], [4.851, 6.273, 9.398], [0.713, 7.361, 12.069], [10.348, 5.186, 7.993], [2.284, 0.522, 9.575], [8.769, 7.18, 9.616], [9.706, 1.882, 7.714], [1.229, 1.405, 10.44], [6.969, 5.047, 12.47], [2.83, 5.646, 12.256], [5.014, 4.557, 7.508], [5.096, 10.415, 10.615], [10.426, 5.354, 6.378], [1.465, 5.712, 5.926], [9.931, 1.927, 13.965], [2.005, 9.461, 9.201], [2.702, 5.34, 8.204], [1.406, 4.61, 10.374], [10.083, 3.88, 5.821], [10.066, 2.247, 12.357], [9.359, 0.531, 8.548], [7.016, 2.098, 5.698], [4.957, 0.007, 5.799], [5.346, 5.989, 5.25], [6.513, 0.741, 8.168], [1.21, 9.049, 7.832], [5.143, 7.518, 5.859], [9.977, 2.309, 6.167], [7.352, 6.667, 10.188], [9.83, 3.344, 9.969], [8.788, 0.671, 14.071], [9.336, 6.486, 5.882], [7.905, 10.429, 8.187], [5.239, 8.937, 9.893], [2.366, 6.455, 7.077], [0.948, 1.643, 5.832], [5.283, 10.297, 12.192], [6.021, 0.921, 9.704], [7.331, 5.355, 6.947], [9.408, 0.406, 16.896], [8.602, 1.874, 5.358], [3.882, 4.01, 10.139], [1.222, 7.476, 7.622], [6.362, 3.542, 5.298], [3.753, 7.246, 6.722], [2.174, 0.802, 6.512], [7.156, 6.448, 11.786], [5.979, 4.816, 6.228], [10.334, 9.829, 8.107], [5.356, 10.391, 7.397], [4.13, 4.898, 8.824], [1.809, 9.721, 6.484], [3.158, 7.663, 10.766], [2.692, 4.269, 11.286], [3.577, 0.885, 5.692], [9.287, 0.871, 10.125], [2.9, 3.1, 12.33], [9.756, 8.101, 11.964], [8.545, 7.534, 8.077], [8.172, 5.521, 21.793], [9.763, 4.0, 18.725], [2.921, 6.64, 22.089], [1.33, 9.955, 18.365], [2.339, 4.921, 16.531], [9.923, 1.389, 22.091], [9.8, 1.614, 19.951], [8.17, 8.047, 21.601], [7.93, 6.27, 17.816], [4.671, 4.056, 23.189], [4.662, 2.8, 21.606], [6.421, 8.013, 23.552], [2.92, 1.391, 22.091], [4.727, 6.553, 14.724], [6.423, 6.639, 22.084], [4.67, 9.306, 23.187], [2.924, 5.206, 23.619], [1.376, 7.121, 17.827], [8.926, 8.887, 14.853], [1.168, 8.047, 21.603], [8.177, 7.512, 19.444], [1.047, 2.71, 19.436], [4.875, 2.566, 19.446], [6.424, 5.205, 23.613], [1.169, 2.797, 21.608], [3.968, 8.862, 15.795], [4.566, 10.44, 16.833], [6.422, 1.389, 22.089], [9.922, 2.762, 23.561], [2.918, 8.013, 23.559], [6.421, -0.047, 23.616], [2.922, -0.045, 23.617], [4.67, 0.274, 21.797], [8.171, 2.797, 21.605], [6.351, 6.646, 19.975], [6.11, 5.326, 17.861], [0.888, 8.29, 19.347], [2.764, 5.742, 18.427], [0.839, 0.357, 16.686], [6.668, 4.34, 16.235], [4.2, 9.705, 18.631], [1.171, 9.302, 23.188], [8.172, 9.301, 23.186], [9.922, -0.048, 23.618], [2.864, 0.904, 16.091], [1.296, 2.345, 17.458], [0.818, 1.348, 14.542], [8.259, 3.024, 19.527], [9.396, 9.045, 18.897], [8.172, 0.272, 21.799], [3.155, 2.986, 16.704], [4.884, 8.13, 19.48], [9.92, 8.01, 23.555], [8.02, 10.554, 18.349], [1.84, 4.469, 19.492], [8.173, 4.055, 23.186], [6.514, 1.448, 19.956], [9.92, 5.204, 23.615], [3.97, 3.06, 14.927], [1.172, 4.054, 23.192], [2.953, 1.89, 19.883], [6.42, 2.764, 23.557], [4.796, 1.908, 17.517], [1.172, 0.27, 21.798], [1.173, 5.519, 21.799], [2.92, 2.764, 23.563], [9.923, 6.638, 22.086], [4.663, 8.049, 21.603], [9.997, 6.832, 20.005], [4.67, 5.523, 21.798], [6.474, 4.024, 19.351], [4.628, 6.769, 17.921], [2.923, 7.188, 19.938], [5.421, 8.712, 14.033], [6.658, 10.355, 16.915], [9.841, 9.511, 12.764], [9.192, 9.862, 13.923], [3.239, 1.185, 13.677], [4.208, 4.174, 18.207], [10.089, 8.229, 15.342], [6.803, 9.027, 19.202], [7.084, 1.916, 15.72], [5.02, 4.754, 13.716], [0.683, 9.036, 15.595], [10.184, 6.881, 15.431], [8.392, 7.31, 12.493], [7.847, 2.092, 17.867], [9.245, 3.09, 14.851], [9.735, 6.003, 10.175], [9.495, 4.915, 16.556], [2.427, 7.226, 15.521], [5.266, 0.525, 14.821]]}, "run_times": ["melt and quench of 2 cells with the learned potential PET-MAD, 64 runs (164 atoms): 2,073 to 5,187 s each on 4 vCPUs (AMD EPYC, Intel Xeon).", "r²SCAN relaxation, 127 runs (164 atoms): 141 to 1,256 s each on 16 vCPUs (AMD EPYC, Intel Xeon).", "HSE06 single point, 4 runs (164 atoms): 614 to 1,033 s each on 16 vCPUs (Intel Xeon)."]}